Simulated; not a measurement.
{"formula": "KCuCl3", "space_group": "P2_1/c", "property": "band gap", "method": {"name": "HSE06, without phonons or spin–orbit coupling", "program": "dft", "known_error": "In our tests on 44 magnetic insulators of 3d metals, HSE06 missed the measured gap, mostly an edge of absorption, by 0.7 eV on average, and was usually too wide."}, "notes": ["Excitations within a partly filled d shell can absorb light far below this gap.", "Coordinates of k are in the reciprocal axes of the conventional cell.", "The remaining notes are on the crystal's structure and ground state.", "r²SCAN+rVV10 can choose the wrong magnetic order, or give one to a crystal that really has none."], "caution": "The crystal's structure or ground state is in some doubt; see the notes after the results.", "values": {"band_gap_eV": 2.93, "gap_type": "indirect", "valence_top_at": "zone-boundary point k = (0, 0, 0.5)", "conduction_bottom_at": "Γ", "least_direct_gap_eV": 3.0, "least_direct_gap_at": "zone-boundary point k = (0.5, 0, 0)", "sizes_of_the_largest_moments_within_atomic_spheres_μB": {"Cu": 0.65}}, "structure": {"cell": {"a": 3.902, "b": 12.196, "c": 10.529, "beta": 76.25}, "sites": [["K", "4e", 0.4972, 0.1647, -0.0064], ["Cu", "4e", 0.222, 0.0508, 0.6361], ["Cl", "4e", -0.1476, 0.1962, 0.6767], ["Cl", "4e", 0.1, 0.4984, 0.3459], ["Cl", "4e", 0.3613, 0.0878, 0.4164]], "relaxed_in": "r²SCAN+rVV10", "starting_structure": "a calculated one from the Materials Project"}, "ground_state": {"method": "r²SCAN+rVV10", "program": "dft", "energy_above_hull_meV_per_atom": 22, "band_gap_eV": 1.27, "magnetic_order": "antiferromagnetic"}, "notes_on_the_results": {"notes": ["The remaining notes are on the crystal's structure and ground state.", "The crystal's relaxation moved far from the starting structure.", "The crystal lies 22 meV per atom above another structure of this formula, a measured one (COD 1528208) in space group P2_1/c too but with its atoms arranged differently."]}, "run_times": {"this_property": ["HSE06 single point with band energies (20 atoms, 20 k-points, bands at 8 k-points, spin-polarised): 83 s on 32 vCPUs (AMD EPYC)."]}}